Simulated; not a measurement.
{"formula": "Ni4ZnSi", "space_group": "C2/m", "property": "Bader charges", "method": {"name": "r²SCAN, with Bader's analysis of the density", "program": "our DFT code", "known_error": "In our tests on over 100 crystals, our DFT code's and VASP's mean charges of an element differed by 0.01 e in the median, and by about 0.3 e at most, in perchlorates, where our DFT code's match a calculation with all the electrons."}, "notes": ["Sites are numbered by element in the order of the structure's list, and are given only where an element's atoms differ by 0.05 e or more.", "A Bader charge is not an oxidation state: in a salt it's usually smaller, and in an alloy it also counts how the atoms share the space.", "Our own script averages the atoms' charges, and gives any maximum of the density on a bond between two like atoms of a non-metal or metalloid to those atoms.", "Electrons between the atoms, as in an electride, count as an atom's unless the density has a maximum there."], "values": {"mean_charges_e": {"Ni": -0.22, "Zn": 0.3, "Si": 0.59}, "charges_of_unlike_sites_e": {"Ni1": -0.2, "Ni2": -0.25}, "mean_basin_volumes_Å3": {"Ni": 11.2, "Zn": 10.9, "Si": 9.9}}, "structure": {"cell": {"a": 8.595, "b": 2.589, "c": 6.357, "beta": 112.21}, "sites": [["Ni", "4i", 0.3294, 0, 0.1848], ["Ni", "4i", 0.3491, 0, 0.654], ["Zn", "2a", 0, 0, 0], ["Si", "2c", 0, 0, 0.5]], "relaxed_in": "r²SCAN", "starting_structure": "a calculated one from the Alexandria database"}, "ground_state": {"method": "r²SCAN", "program": "our DFT code", "energy_above_hull_meV_per_atom": 92, "magnetic_order": "none"}, "run_times": {"this_property": ["Our DFT code, r²SCAN single point with Bader charges (6 atoms, 1,458 k-points): 43 s on 4 vCPUs (AMD EPYC)."]}}